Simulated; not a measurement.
{"formula": "C13H9ClCu2N4", "space_group": "P-1", "property": "one free layer's structure and bands, and the energy to peel it off the crystal", "method": {"name": "r²SCAN+rVV10, with HSE06 for the gap that is marked so", "program": "dft", "known_error": "In our tests its exfoliation energies lay within the wide scatter of measurements for three crystals and 35% under the one measurement for a fourth, the gaps of 11 monolayers were on average a fifth narrower than tunnelling spectra give on a substrate (which itself narrows them), and the ionisation energies of three dichalcogenides were within 0.15 eV of the usual values on a substrate, so that with the narrow gaps their affinities came out 0.4 to 0.6 eV too large, while wide-gap BN's ionisation energy was 1.5 eV too small. Those tests were all without HSE06."}, "notes": ["Here k is in the reciprocal vectors of the layer's cell.", "The layer is polar, so its ionisation energies and affinities are for its lower face and then its upper one, by the heights in its structure.", "The layer's values leave out spin–orbit coupling.", "The shortest contact between the crystal's layers is H–H.", "The layer was relaxed with about 14 Å of vacuum between its images, keeping its symmetry, and wasn't tested for distortions or unstable vibrations. Its cell is converged to about 0.3% by its stress, with any steps made between relaxations in fixed cells.", "The space group and the ground state are the bulk crystal's, as are the sizes of the errors in the later notes, though their warnings about the method hold for the layer too.", "The remaining notes are on the crystal's structure and ground state.", "r²SCAN binds monovalent Cu in halides too weakly against divalent Cu and the metal, by 0.3 to 0.5 eV for each Cu atom in our tests against measurement. So it makes the real CuCl, CuBr and CuI unstable, and halides with less Cu too stable.", "r²SCAN+rVV10 puts Cu's and Ag's filled d levels too high, so such a compound's gap is typically 0.6 to 1.1 eV too narrow, and can close."], "caution": "Some of these results are doubtful; see the notes after them.", "structure": {"free_layer": {"layer_group_in_its_standard_setting": "p1", "cell": {"a": 9.181, "b": 9.799, "gamma": 118.03}, "columns": ["element", "x", "y", "height_Å"], "atoms": [["Cu", 0.088, 0.5179, 0.054], ["Cu", 0.2778, 0.8954, 0.055], ["C", 0.9305, 0.2069, -0.86], ["C", 0.8188, 0.0517, -0.856], ["C", 0.4321, 0.2071, -0.852], ["C", 0.4748, 0.362, -0.849], ["C", 0.5901, 0.7063, -0.156], ["C", 0.392, 0.4165, -0.004], ["C", 0.682, 0.9962, -0.003], ["C", 0.435, 0.5792, 0.013], ["C", 0.5624, 0.8334, 0.014], ["C", 0.2323, 0.154, 0.749], ["C", 0.7843, 0.2582, 0.758], ["C", 0.2685, 0.3074, 0.814], ["C", 0.6675, 0.1045, 0.823], ["N", 0.3126, 0.1019, -0.066], ["N", 0.916, 0.3113, -0.066], ["N", 0.321, 0.6281, 0.229], ["N", 0.3994, 0.7843, 0.229], ["H", 0.8374, 0.9736, -1.516], ["H", 0.0375, 0.2519, -1.508], ["H", 0.5719, 0.4406, -1.505], ["H", 0.4954, 0.1628, -1.494], ["H", 0.7071, 0.7064, -0.278], ["H", 0.1361, 0.067, 1.362], ["H", 0.7752, 0.3446, 1.378], ["H", 0.2014, 0.3428, 1.501], ["H", 0.5655, 0.0682, 1.516], ["Cl", 0.0034, 0.7068, 0.011]], "relaxed_in": "r²SCAN+rVV10"}, "bulk_crystal": {"cell": {"a": 8.542, "b": 9.174, "c": 9.701, "alpha": 62.84, "beta": 73.49, "gamma": 65.86}, "sites": [["Cu", "2i", 0.2274, 0.1952, 0.0833], ["Cu", "2i", 0.2369, 0.0205, 0.4602], ["C", "2i", 0.1275, 0.2479, 0.6659], ["C", "2i", 0.131, 0.201, 0.8222], ["C", "2i", 0.1785, 0.6027, 0.8651], ["C", "2i", 0.1868, 0.7191, 0.7119], ["C", "2i", 0.2552, 0.483, 0.1352], ["C", "2i", 0.2563, 0.3569, 0.3904], ["C", "2i", 0.2562, 0.3088, 0.5556], ["C", "2i", 0.258, 0.6024, 0.9731], ["C", "2i", 0.2785, 0.5026, 0.262], ["C", "2i", 0.341, 0.7261, 0.9173], ["C", "2i", 0.3445, 0.8374, 0.7626], ["C", "2i", 0.3796, 0.2679, 0.769], ["C", "2i", 0.3854, 0.3171, 0.6107], ["N", "2i", 0.2259, 0.3306, 0.186], ["N", "2i", 0.2259, 0.254, 0.3428], ["N", "2i", 0.2539, 0.212, 0.8752], ["N", "2i", 0.2681, 0.8364, 0.6591], ["H", "2i", 0.0248, 0.2365, 0.631], ["H", "2i", 0.0325, 0.1533, 0.9097], ["H", "2i", 0.1101, 0.5124, 0.8998], ["H", "2i", 0.1241, 0.7224, 0.6271], ["H", "2i", 0.2935, 0.6135, 0.2628], ["H", "2i", 0.4063, 0.7338, 0.9934], ["H", "2i", 0.4115, 0.9312, 0.7174], ["H", "2i", 0.4793, 0.2717, 0.8141], ["H", "2i", 0.4925, 0.3564, 0.5318], ["Cl", "2i", 0.1862, 0.9405, 0.2783]], "relaxed_in": "r²SCAN+rVV10", "starting_structure": "a measured one from the Crystallography Open Database"}}, "values": {"exfoliation_energy_meV_per_Å2": 14.5, "exfoliation_energy_meV_per_atom": 40, "layer_band_gap_eV": 1.73, "layer_gap_is_direct": null, "layer_least_direct_gap_eV": 1.74, "layer_least_direct_gap_at": "Γ", "layer_band_gap_hse06_eV": 2.86, "layer_ionisation_energy_eV": [4.28, 4.38], "layer_electron_affinity_eV": [2.55, 2.64], "layer_step_in_vacuum_level_eV": 0.09, "layer_magnetic_order": "none", "layer_thickness_between_outermost_nuclei_Å": 3.03, "layer_strain_when_freed_percent": {"least": -0.9, "greatest": 1.1}, "layer_spacing_in_the_crystal_Å": 3.87, "shortest_contact_between_layers_Å": 2.29}, "ground_state": {"method": "r²SCAN+rVV10", "program": "dft", "energy_above_hull_meV_per_atom": 244, "magnetic_order": "none"}, "notes_on_the_results": {"notes": ["The layer changes its shape when it's freed, with atoms moving by up to 0.6 Å.", "The layer's gap comes out indirect, with its valence top at a point near k = (0.01, −0.15) and its conduction bottom at Γ, but by under 0.1 eV, too little for the method to settle.", "In HSE06, by the DFT code, at the same positions and without spin–orbit coupling or a dipole correction, the layer's gap is 2.86 eV, direct or nearly so. The crystal's gap in HSE06 is 2.76 eV."]}, "run_times": {"this_property": ["r²SCAN+rVV10 single point, 17 runs: from 9 s (29 atoms, 9 k-points, cell with vacuum) to 20 s (58 atoms, 36 k-points) on 16 vCPUs (AMD EPYC), summing to 4.8 min.", "r²SCAN+rVV10 relaxation in a fixed cell, 8 runs: from 24 s (29 atoms, 9 k-points, cell with vacuum, 7 steps) to 93 s (58 atoms, 36 k-points, 20 steps) on 16 vCPUs (AMD EPYC), summing to 6.0 min.", "r²SCAN+rVV10 single point with band energies, 2 runs (29 atoms, 9 k-points, bands at 50 k-points, cell with vacuum): 28 to 46 s each on 16 vCPUs (AMD EPYC).", "HSE06 single point with band energies, 2 runs: 33 s (29 atoms, 4 k-points, bands at 2 k-points, cell with vacuum) and 37 s (58 atoms, 18 k-points, bands at 1 k-point) on 32 vCPUs (AMD EPYC).", "Together these used 3.8 vCPU-hours."]}}